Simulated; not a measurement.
{"formula": "SrAgSeF", "space_group": "P4/nmm", "property": "large polarons", "method": {"name": "r²SCAN, by Fröhlich's model and Feynman's solution of it, from the band masses, the Born charges and the vibrations at Γ", "program": "dft", "known_error": "In our tests on six simple semiconductors and halides, the electrons' coupling lay within 20% of the value that follows from measurements in five (listed by Devreese, arXiv:cond-mat/0004497) and was half of it in CuCl (whose measured phonon we took from memory), and holes, edges of d or f bands and compounds of Pb, Bi or Po weren't tested."}, "notes": ["Spin–orbit coupling is left out. Where an edge is made of the levels of Se, other than s levels, it can change that carrier's mass severalfold, and the other values change with the mass.", "Masses are in electron masses, at the polar phonons' energy from each band edge, and α is the Fröhlich coupling. The model leaves out short-range forces, which can trap a carrier whatever its α.", "The remaining notes are on the crystal's structure and ground state.", "r²SCAN puts Cu's and Ag's filled d levels too high, so such a compound's gap is typically 0.6 to 1.1 eV too narrow, and can close."], "values": {"electron_frohlich_coupling": 1.74, "electron_polaron_binding_meV": 45, "electron_polaron_mass_m_e": 0.42, "hole_frohlich_coupling": 3.78, "hole_polaron_binding_meV": 104, "hole_polaron_mass_m_e": null, "mean_longitudinal_polar_phonon_meV": 25}, "structure": {"origin_choice": 2, "cell": {"a": 4.159, "c": 9.329}, "sites": [["Ag", "2a", 0.75, 0.25, 0], ["Sr", "2c", 0.25, 0.25, 0.3523], ["Se", "2c", 0.25, 0.25, 0.8025], ["F", "2b", 0.75, 0.25, 0.5]], "relaxed_in": "r²SCAN", "starting_structure": "a calculated one, made by putting other elements into a structure from the Materials Project or the Crystallography Open Database and relaxing it with the learned potential PET-OMat"}, "ground_state": {"method": "r²SCAN", "program": "dft", "energy_above_hull_meV_per_atom": 0, "magnetic_order": "none"}, "notes_on_the_results": {"notes": ["ε∞ is 5.10 and ε₀ is 15.2, and 1/ε∞ − 1/ε₀, as a mean over directions, is 0.131. The longitudinal polar modes that screen most lie between 15 and 43 meV.", "Electrons, at Γ: the conductivity mass is 0.30, and α uses ⟨√m⟩² = 0.30. Summed over the polar modes, α is 1.74, and with a mean phonon of 25 meV the length √(ħ/2mω) is 22.5 Å. The polaron is bound by 44.6 meV, and its mass is 0.42.", "Holes, at Γ: the conductivity mass is 1.1, and α uses ⟨√m⟩² = 1.4, over 2 bands. Summed over the polar modes, α is 3.78, and with a mean phonon of 26 meV the length √(ħ/2mω) is 10.1 Å. The polaron is bound by 104 meV, and its mass is 3.5. With the band's anisotropy, the coupling adds to the polaron's mass, to first order, as α = 4.78 would in a round band. The bands' mixing, which is left out, would make the polaron heavier. By direction and band, the masses run from about 0.25 to 45 or more, so one mass stands for them only roughly. The conductivity mass and the polaron's mass are unsure, since they depend on how the band is interpolated and averaged between the calculated directions. The band is no ellipsoid, and by a rough estimate its warping could change the polaron's mass by over a fifth. So the polaron's mass counts as no value.", "Each band within 0.12 eV of an edge is calculated out to 0.4 Å⁻¹ from it, and interpolated smoothly between the calculated directions. The conductivity mass is from the carriers' mean squared speed in those bands, by Boltzmann's weights. Their kT is set to two fifths of the phonons' energy, so that a parabolic band's current would be carried at that energy.", "For the coupling and the range of masses, a band is taken as a parabola in each direction, which understates α and the polaron's mass where it flattens further out. Where it doesn't reach the phonons' energy, the parabola is fitted where it comes nearest to that, and is rough. In the coupling, a split-off band counts by its Boltzmann factor at 300 K, or is left out if it's over 0.04 eV away and flat in some direction. A polaron's mass is the conductivity mass times the factor that Feynman's whole solution gives for the ellipsoid that best fits its band."]}, "run_times": {"this_property": ["r²SCAN DFPT Γ-point phonons, permittivity and Born charges with their ground state (8 atoms, 100 k-points, further k-points of its own for the field's response): 34 s on 16 vCPUs (AMD EPYC).", "r²SCAN single point with band energies (8 atoms, 64 k-points, bands at 49 k-points): 11 s on 4 vCPUs (AMD EPYC).", "Together these used 9.8 vCPU-minutes."]}}